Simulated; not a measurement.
{"formula": "Ba2Pd2Ga3", "space_group": "C2/m", "property": "surface energy and work function", "of": {"face": "(0 0 1)", "termination": "Ga, with Ba at 1.27 Å beneath it as cut"}, "method": {"name": "r²SCAN on a slab", "program": "dft", "known_error": "In our r²SCAN tests, work functions were 0.2 eV too low on average and up to 0.7 (37 faces of 16 crystals), and five elements' mean surface energies within 21% of measurement; compounds' are untested."}, "notes": ["The surface stress is rough: in our test on one face of a metal, it went from 0.8 to 1.9 N/m with the mesh and the thickness.", "The cut breaks 16.0 Ba–Ga (3.44 Å), 8.0 Ga–Ga (2.77 Å), 8.0 Pd–Ga (2.64 Å) and 4.0 Ba–Ba (3.56 Å) bonds per nm², for the two new faces together.", "The slab is bare and stoichiometric. A learned potential (PET-OMat) chose its cut and starting positions, from which r²SCAN relaxed it. A reconstruction may have been missed, and no other thickness was tried."], "structure": {"cell": {"a": 11.948, "b": 4.177, "c": 7.938, "beta": 122.38}, "sites": [["Ba", "4i", 0.3676, 0, 0.2454], ["Pd", "4i", 0.3763, 0, 0.7973], ["Ga", "2a", 0, 0, 0], ["Ga", "4i", 0.1602, 0, 0.4351]], "relaxed_in": "r²SCAN", "starting_structure": "a calculated one from the Alexandria database", "slab": {"atoms": 14, "thickness_A": 13.4, "surface_cell": {"a": 4.18, "b": 6.33, "gamma": 109.3}}}, "values": {"surface_energy_J_per_m2": 0.66, "work_function_eV": 2.65, "tensile_surface_stress_averaged_over_directions_N_per_m": -1.0, "outer_atoms_move_out_from_slab_middle_A": {"Ga": -0.53}}, "ground_state": {"method": "r²SCAN", "program": "dft", "energy_above_hull_meV_per_atom": 51, "magnetic_order": "none"}, "notes_on_the_results": {"notes": ["Another cut of this face gives 0.67 J/m²."]}, "run_times": {"this_property": ["The learned potential PET-OMat, first guess at the structure, which DFT may not use (7 atoms): 12 s on 4 vCPUs (AMD EPYC).", "The learned potential PET-OMat, screening and relaxations of candidate slabs, 3 runs (at most 112 atoms): from 30 s (1 face) to 2.8 min (14 faces) on 16 vCPUs, summing to 3.9 min.", "r²SCAN relaxation in a fixed cell, 5 runs (cell with vacuum): from 30 s (14 atoms, 81 k-points, 4 steps) to 2.3 min (42 atoms, 25 k-points, 6 steps) on 16 vCPUs (Intel Xeon), summing to 6.1 min.", "r²SCAN single point, 10 runs: from 24 s (7 atoms, 1,183 k-points) to 2.9 min (28 atoms, 63 k-points, cell with vacuum) on 16 vCPUs, summing to 12 min.", "Together these used 5.9 vCPU-hours.", "These runs were for 5 cuts of its faces together."]}}